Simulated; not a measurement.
{"fragment": "Al(N(CH3)2)2Cl", "formula": "AlC4H12N2Cl", "face": "RuAl(110)", "about": "Part of a network of reactions for the thermal atomic layer deposition of RuAl on itself. The slab was cut from the crystal at rev-vdW-DF2's lattice (a = 2.993 Å), and is 6.3 Å thick, with its lowest 50% of atoms held and Al and Ru outermost. In rev-vdW-DF2 its surface energy is 42% above that of the lowest face that was tried, (100), at chemical potentials midway between those of the film's equilibria with its two neighbouring solids. In rev-vdW-DF2's tests of this slab with Cl, CO and an adatom, a finer k-mesh than the energies' moved an energy of adsorption by up to 0.007 eV (0.4%), a wider cell (where the site was the same) by 0.01 eV (0.6%), and more held layers by 0.05 eV (2.7%), where the percentages are of those energies' mean size. The clean slab has no moment in rev-vdW-DF2, but r²SCAN+rVV10 has a magnetic state that is 1 meV an atom lower, which isn't used.", "method": "Plane-wave PAW DFT. rev-vdW-DF2 made the structures and vibrations, from starts that learned potentials proposed, and r²SCAN+rVV10, optB88-vdW and RPBE are single points on those structures. optB88-vdW is close kin to rev-vdW-DF2, so their agreement shows little, and RPBE has no dispersion, so it binds large fragments too weakly. A star marks what is adsorbed. Each fragment is alone in its cell on a clean face, where a film that grows is crowded and rough. Energies are electronic, with no zero-point energy unless they say so. The slab is Al32Ru32, with its lowest 32 atoms held, in a cell of 1.01 nm² by 22.5 Å, with a dipole correction. Its k-mesh is 2×2 shifted for structures and 3×3 for energies, which are extrapolated from a Gaussian smearing of 0.2 eV. Each energy had a search for lower electronic states. rev-vdW-DF2's also tested for a magnet, and the other methods have spin only where it found one. Free molecules and solids were relaxed in rev-vdW-DF2 too, in cells and meshes of their own, and each method has one cutoff for them and the slab. Atoms count as bonded within 1.22 times the sum of their covalent radii plus 0.1 Å, and hollows of different stacking aren't told apart. Wavenumbers are with the slab held still, so by the reduced mass the stretch of a bond to one of its atoms is too low, by up to about half where that atom is much the lighter.", "search": "The learned potential PET-MAD relaxed 112 starts, which were made by docking it at random sites. It then tried 96 changes to the lowest. Another learned potential relaxed 144 more starts. DFT relaxed 2 of the proposed structures.", "known_errors": ["Against 9 binding energies of H, O and small molecules on Ru, Rh and Ir, derived from measurements, the mean absolute error was 0.33 eV (29% of the mean size) in rev-vdW-DF2, 0.49 (43%) in r²SCAN+rVV10, 0.33 (29%) in optB88-vdW and 0.29 (25%) in RPBE. In rev-vdW-DF2, all of them were too strong. RPBE's error is mostly that of NH₃ and two alkanes, which it binds too weakly or not at all. In rev-vdW-DF2, 7 differences between them of over 0.2 eV (0.61 on average) were 25% off, and 100% had the right sign. So rev-vdW-DF2 missed our pass mark (0.2 eV and 25%, with differences under 50% off and 85% right in sign). Trends between faces are barely tested. No measured case had a halogen, a precursor or a large ligand, or was on Mo or a compound.", "In all 26 whole reactions that were checked against tabulated enthalpies (of metal halides, carbonyls and RuO₄), all four methods put the way from the gaseous precursor to the film too far uphill, by a mean 1.6 to 1.9 eV a molecule (47% to 57% of the mean size). Their spread doesn't show this error, and how it's shared among the steps is unknown.", "A random 75 early fragments were searched again, about three times as hard and from another seed. In rev-vdW-DF2 that found a state over 0.1 eV lower (3% of a mean formation energy) in 6 of them, by at most 0.8 eV. The larger ones among them had had about 50 to 65 starts on PET-MAD, where later ones have 112."], "first_starts_that_became_something_else_on_PET-MAD": {"Al(N(CH3)2)2* + Cl*": 21}, "adsorption_energy_eV": {"reaction": "Al(N(CH3)2)2Cl(g) → Al(N(CH3)2)2Cl*", "rev-vdW-DF2": -2.97, "r²SCAN+rVV10": -3.32, "optB88-vdW": -2.98, "RPBE": -1.13, "range": "2.19 eV, 84% of their mean size (0.35 eV without RPBE)", "signs": "agree"}, "formation_energy_eV": {"reaction": "Al(solid) + 4 CH4(g) + 2 NH3(g) + HCl(g) → Al(N(CH3)2)2Cl* + 5.5 H2(g)", "rev-vdW-DF2": -0.79, "r²SCAN+rVV10": -0.69, "optB88-vdW": -1.12, "RPBE": 2.06, "range": "3.18 eV, 273% of their mean size (0.43 eV without RPBE)", "signs": "differ, but only by RPBE's"}, "desorption": {"about": "Whole, by detailed balance with an ideal gas, assuming that every collision sticks with no barrier, on 15 sites a nm². It may react sooner. The adsorbate's atoms vibrate harmonically on a rigid slab, with imaginary modes and those under 50 cm⁻¹ raised to that, which understates the entropy of what is loosely bound.", "°C": [200, 300, 400], "rev-vdW-DF2_zero_point_change_on_adsorbing_eV": 0.04, "free_energy_of_adsorption_at_10_Pa_eV": {"rev-vdW-DF2": [-1.41, -1.09, -0.78], "r²SCAN+rVV10": [-1.76, -1.45, -1.13], "optB88-vdW": [-1.42, -1.1, -0.79], "RPBE": [0.43, 0.74, 1.06]}, "log10_rate_constant_per_s": {"rev-vdW-DF2": [-11.2, -5.8, -2.1], "r²SCAN+rVV10": [-15.0, -9.0, -4.7], "optB88-vdW": [-11.3, -5.9, -2.2], "RPBE": [8.4, 10.3, 11.7], "range": [23.4, 19.3, 16.4], "range_without_RPBE": [3.8, 3.2, 2.6]}}, "in_rev-vdW-DF2": {"bonded": "Al to 1 Al and 2 Ru; N to 1 Ru (×2)", "bonds_to_the_slab_Å": {"Al1–Ru(s)": [2.62, 2.62], "Al1–Al(s)": [2.73], "N6–Ru(s)": [2.28], "N15–Ru(s)": [2.28]}, "own_bonds_Å": {"Al1–N6": 1.9, "C2–N6": 1.47, "N6–C7": 1.48, "Al1–N15": 1.9, "C11–N15": 1.48, "N15–C16": 1.47, "Al1–Cl20": 2.18}, "bader_charge_e": 0.01, "bader_charges_e": {"Al1": 2.15, "C2": 0.31, "N6": -1.28, "C7": 0.31, "C11": 0.31, "N15": -1.28, "C16": 0.31, "Cl20": -0.81}, "work_function_eV": {"clean": 4.91, "with_it": 4.27}, "d_band_centre_of_the_bonded_atoms_when_clean_eV": -0.83, "largest_move_of_a_slab_atom_Å": 0.23, "wavenumbers_cm-1": "48 53 71 83 135 147 161 164 175 198 211 242 272 277 307 312 331 352 369 422 437 451 541 599 918 919 1011 1013 1068 1071 1102 1107 1119 1120 1205 1205 1380 1383 1400 1405 1406 1414 1416 1427 1428 1435 1441 1449 2833 2833 2868 2871 2906 2908 2915 2918 2992 3006 3022 3022", "poses_and_their_eV_above_it_on_the_structures_mesh": [["Al to 1 Al and 2 Ru; N to 1 Ru (×2)", 0.0], ["Al to 1 Al and 2 Ru; N to 1 Ru; Cl to 1 Ru", 0.0]], "structure_Å": "Al1 0.00 0.00 2.19; C2 2.82 0.19 3.01; H3 2.95 -0.80 2.57; H4 3.75 0.76 2.81; H5 2.72 0.09 4.11; N6 1.65 0.89 2.45; C7 1.62 2.24 3.05; H8 2.48 2.83 2.69; H9 0.70 2.77 2.78; H10 1.67 2.17 4.15; C11 -1.57 -2.28 3.05; H12 -2.38 -1.59 2.78; H13 -1.83 -3.29 2.69; H14 -1.49 -2.31 4.15; N15 -0.29 -1.85 2.45; C16 0.76 -2.72 3.01; H17 0.54 -3.78 2.81; H18 1.75 -2.51 2.57; H19 0.82 -2.58 4.11; Cl20 -1.56 1.10 3.24; Al(s) -1.22 0.87 -0.09; Ru(s) -0.41 -1.63 0.18; Ru(s) 1.40 0.93 0.18"}, "run_times": ["a search for a fragment's poses with the learned potential PET-MAD (84 atoms): 579 s on 16 vCPUs (AMD EPYC).", "relaxations with a learned potential, and not DFT (84 atoms): 26 s on one shared H100.", "rev-vdW-DF2 relaxation of a slab, 3 runs (64 to 84 atoms): 22 to 101 s each on 16 vCPUs (AMD EPYC, Intel Xeon).", "rev-vdW-DF2 single point on a slab, with a search for lower electronic states, 4 runs (64 to 84 atoms): 40 to 566 s each on 16 vCPUs (AMD EPYC, Intel Xeon).", "r²SCAN+rVV10 single point on a slab, with a search for lower electronic states, 2 runs (64 to 84 atoms): 60 to 91 s each on 16 vCPUs (AMD EPYC).", "optB88-vdW single point on a slab, with a search for lower electronic states, 2 runs (64 to 84 atoms): 36 to 61 s each on 16 vCPUs (AMD EPYC, Intel Xeon).", "RPBE single point on a slab, with a search for lower electronic states, 2 runs (64 to 84 atoms): 22 to 42 s each on 16 vCPUs (Intel Xeon).", "rev-vdW-DF2 force constants of an adsorbate by finite differences in the DFT code, 4 runs (84 atoms): 378 to 797 s each on 16 vCPUs (AMD EPYC, Intel Xeon)."]}